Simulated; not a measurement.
{"defect": "Ga in place of Al", "place": "1.8 Å into the amorphous Al₂O₃ from interface 1, amorphous InGa₃Zn₂O₈ under amorphous Al₂O₃", "stack": "amorphous Al₂O₃ on amorphous InGa₃Zn₂O₈", "series": ["Ga on the Al site of amorphous Al₂O₃ in a stack of amorphous Al₂O₃ on amorphous InGa₃Zn₂O₈, by its depth at interface 1, amorphous InGa₃Zn₂O₈ under amorphous Al₂O₃"], "model": "The clean cell has 270 atoms and is 11.0 × 11.0 Å in the plane. It repeats 14 Å of amorphous InGa₃Zn₂O₈ and 11 Å of amorphous Al₂O₃, with no vacuum. The periodic stack has 14 Å of amorphous InGa₃Zn₂O₈ and 11 Å of amorphous Al₂O₃, with two abrupt interfaces and no hydrogen. Both glasses were melted and quenched together, with walls to keep their cations from mixing, on the learned potential NEP89, and then annealed on the learned potential PET-MAD, while a restraint kept the layers from polarising along the normal. This one was chosen from 8 that r²SCAN relaxed, by their energies, gaps, built-in fields and odd coordinations. It was quenched as InGaZnO₄, and Ga then replaced half of the In, evenly in depth and on the sites with fewer neighbours. r²SCAN aged it by keeping whichever of 1022 local disturbances lowered it, and relaxed its atoms and its period at a fixed area. The glass rearranged on that replacement, with atoms moving by up to 2.2 Å, so a site may have other neighbours than in the InGaZnO₄ stack. It is one model of many possible local structures.", "method": "Plane-wave PAW DFT in our DFT code, with waves that fade out about a cutoff of 510 eV and end at 561, the one k-point (¼, ¼, ¼) and 0.01 eV of Gaussian smearing. The meta-GGA r²SCAN and the screened hybrid HSE06 each relaxed all the atoms, at a fixed lattice. The learned potential PET-MAD, which knows no charge, relaxed 50 starts near this site and proposed 14 forms. Rough neutral single points, and then the relaxed states' orbitals, suggested which charges could be stable with the Fermi level between about 0.0 and 4.5 eV on HSE06's scale below. No charge past ±4 was tried, nor past ±2 in a cell that differs from the clean one only by an O atom or an added H. r²SCAN relaxed the likeliest forms, and some that were built by rule, with the charge 0 or −1. In each charge that it held, it also relaxed any new form among the lowest two that another learned potential found from those forms and 32 or more distortions. That search had two rounds, whose starts and forms are counted together, repeats included. The second had more and other distortions, and handed up to twice as many forms to r²SCAN. HSE06 relaxed the lowest of them and further starts, with the charge 0 or −1. Each charge's lowest state was then solved again, in every functional, with a free spin and a search for lower electronic states. A charge counts only if it stays at the defect. Its periodic images are removed by this study's own solution of Komsa and Pasquarello's model, with a Gaussian charge and a fitted dipole between layers of calculated permittivity, lined up at the far atoms. As a check, HSE06 relaxed each state again in a cell of twice the area, without that search. A layer's band edges are calculated apart, in the same functional on a k-mesh, and lined up by the potential at its inner atoms. They are the bulk material's, and lack a thin layer's confinement, though a monolayer's are those of the lone sheet. A crystal's have r²SCAN's shift from spin–orbit coupling, which nothing else has, and a glass's lie in the tails of its bands. No energy has vibrations or temperature.", "known_errors": "Against 10 measured levels of dangling bonds at Si and SiC under SiO₂, HSE06 was 0.58 eV off on average (28% of the gap). That failed our check, as it did no better between like cases than predicting no change. On Si its +1/0 levels were on average 0.31 eV too low (28%), and its 0/−1 levels 0.13 eV too high (12%). On SiC those of a C adatom over a second-layer C, which may not be the measured centre, were 2.01 eV too high (62%). Against 46 measured levels of main-group defects in bulk crystals, placed in the middle of such stacks' channels, HSE06 gave a value for 43, and was 0.13 eV off on average (7% of the gap). That missed our marks, but beat predicting no change between like cases. Against 24 measured levels of transition metals placed likewise, HSE06 was 0.18 eV off on average (13% of the gap). That passed our check. Against 9 measured levels in insulators, which are less surely assigned, HSE06 gave a value for 7, and was 0.54 eV off on average (8% of the insulator's calculated gap), mostly too low. That missed our marks, but beat predicting no change between like cases. Against 36 measured valence offsets at insulators, HSE06 was 0.73 eV off on average (36% of their size), mostly too low. That missed our marks, but beat predicting no change between like cases. HSE06's isotropic hyperfine couplings were a median of 22% from 9 measured ones. That missed our marks, but beat predicting no change between like cases. A 4×4 k-mesh moved r²SCAN's formation energies of seven defects by up to 0.03 eV (about 1%) in a stack on Si that is 12 Å wide, and a Si vacancy's by 0.18 eV (about 5%) in one of 11 Å. The search for forms had one round unless the method says two, and it can miss a lower one, above all in a glass. After one round, a harder search put some charge over 0.1 eV lower in r²SCAN in 18 of 70 random defects, by 0.55 eV on average (19% of those formation energies) and up to 1.3. After two, a third round did so in 8 of 50 others, by 0.47 eV on average (23% of those formation energies) and up to 1.0. A state with fewer than two unpaired electrons had our DFT code's light search for lower electronic states, and its standard one lowered none of 180 such states. In 139 defects, VASP's r²SCAN levels on the same structures differed by 0.02 eV on average (0.8% of the first layer's HSE06 gap).", "notes": ["None of the other charges that were tried gave HSE06 a deep level in that range. This cell can't show a shallow level.", "The defect may have further levels in its own layer's wider gap, since a charge whose orbital lies in the bands of amorphous InGa₃Zn₂O₈ can't be kept on it here.", "In HSE06 the valence band of amorphous Al₂O₃ reaches into the gap of amorphous InGa₃Zn₂O₈, to 0.29 eV, so a level or a Fermi level under that lies in that band."], "conventions": "Edges, levels and orbitals count from each functional's own valence edge of amorphous InGa₃Zn₂O₈, where that layer comes nearest to the defect. A formation energy has the Fermi level there, and exchanges atoms with α-Ga and fcc Al. A solid element has its r²SCAN structure, a dense k-mesh, and no spin unless it's Cr, Mn, Fe, Co or Ni. A hybrid's energy for a metal is a doubtful zero, as the program often warned there of an unstable state, and its search lowered Co and Ni by 0.1 to 0.3 eV an atom. Atoms keep their numbers in the clean stack. The near atoms' places count from the defect's centre, with z across the layers. Each is at its periodic image nearest that, so a bond may cross the cell's edge. An IAO charge is an atom's charge in our DFT code's intrinsic atomic orbitals.", "the_site_in_the_clean_stack_in_HSE06": {"atoms": [{"atom": "Al182", "bonds_angstrom": ["O 1.794", "O 1.794", "O 1.818", "O 1.828"], "bond_angles_degrees": [82.0, 95.1, 110.1, 112.1, 126.5, 135.4], "iao_charge": 1.37}]}, "band_edges_eV": {"HSE06": {"amorphous InGa₃Zn₂O₈": {"valence": 0.0, "conduction": 2.86}, "amorphous Al₂O₃": {"valence": 0.29, "conduction": 5.73}}, "HISS": {"amorphous InGa₃Zn₂O₈": {"valence": 0.0, "conduction": 3.81}, "amorphous Al₂O₃": {"valence": 0.23, "conduction": 6.74}}, "TASK": {"amorphous InGa₃Zn₂O₈": {"valence": 0.0, "conduction": 2.71}, "amorphous Al₂O₃": {"valence": 0.18, "conduction": 6.3}}, "r²SCAN": {"amorphous InGa₃Zn₂O₈": {"valence": 0.0, "conduction": 1.71}, "amorphous Al₂O₃": {"valence": 0.23, "conduction": 4.6}}}, "lowest held charges as the Fermi level rises through the gap of amorphous InGa₃Zn₂O₈": {"HSE06": ["0"], "HISS": ["0"], "TASK": ["0"], "r²SCAN": ["0"]}, "charge_states": [{"charge": "0", "formation_energy_eV": {"HSE06": 2.75, "HISS": 2.91, "r²SCAN": 2.82}, "in_HSE06": {"net_spin_moment_mu_B": 0, "atoms": [{"atom": "Ga271", "bonds_angstrom": {"O113": 1.851, "O210": 1.863, "O62": 1.876, "O115": 1.907}, "bond_angles_degrees": [80.2, 93.7, 111.0, 112.2, 124.6, 139.5], "iao_charge": 1.19}], "new_bonds_angstrom": {"O62–Ga271": 1.88, "O113–Ga271": 1.85, "O115–Ga271": 1.91, "O210–Ga271": 1.86}, "largest_move_of_a_host_atom_angstrom": {"within 5 Å": 0.1, "beyond": 0.03}, "included_correction_for_periodic_images_eV": 0.0, "near_atoms_angstrom": {"Ga271": [0.0, 0.0, 0.0], "O113": [1.6, 0.87, -0.35], "O210": [0.24, -1.34, 1.27], "O62": [-1.35, -0.93, -0.91], "O115": [-0.51, 1.79, 0.4], "O98": [-2.07, -0.12, 1.5], "O134": [0.72, -2.47, -1.08], "Al146": [1.18, 2.55, 0.25], "Al157": [-2.17, 1.72, 1.07], "Al192": [-2.93, -0.71, -0.03], "O84": [-0.29, 1.34, -2.7], "Al154": [-1.43, -2.08, 1.69], "Al171": [1.04, -2.95, 0.7], "Al179": [-0.99, -2.44, -1.86], "O260": [-3.01, 1.12, -0.58], "Al169": [2.94, 0.59, -1.42], "O196": [0.28, 0.37, 3.39]}}, "change of HSE06's formation energy in a cell of twice the area, eV": 0.0}], "to_add_to_HSE06's_formation_energies_eV": {"with Al from amorphous Al₂O₃ that is in equilibrium with the element O": -7.49}, "charges_tried_and_not_held": {"HSE06": {"−1": "an electron lay in the stack's own empty states, wholly or in part"}, "r²SCAN": {"−1": "an electron lay in the stack's own empty states, wholly or in part"}}, "agreement_of_the_functionals": {"formation_energies_of_one_sign": "1 of 1"}, "run_times": ["r²SCAN relaxation in our DFT code, 5 runs (270 atoms): 85 to 533 s each on 16 vCPUs (AMD EPYC, Intel Xeon).", "search of the defect's forms with the learned potential PET-MAD, 2 runs (270 atoms): 188 to 276 s each on 16 vCPUs (AMD EPYC).", "r²SCAN single point with a search for lower states in our DFT code, 2 runs (270 atoms): 133 to 137 s each on 16 vCPUs (AMD EPYC).", "r²SCAN rough single points on the proposed forms in our DFT code, 2 runs (270 atoms): 97 to 258 s each on 16 vCPUs (AMD EPYC, Intel Xeon).", "relaxations with a learned potential, and not DFT, 2 runs (270 atoms): 6 to 7 s each on one shared H100.", "HSE06 relaxation in our DFT code, 2 runs (270 to 540 atoms): 25 to 29 s each on one H200.", "HSE06 single point with a search for lower states in our DFT code, 2 runs (270 atoms): 588 to 757 s each on 32 vCPUs (AMD EPYC).", "HSE06 relaxation in our DFT code (270 atoms): 418 s on 16 vCPUs (AMD EPYC).", "HSE06 relaxation in our DFT code (270 atoms): 671 s on 32 vCPUs (AMD EPYC).", "HISS single point with a search for lower states in our DFT code, 2 runs (270 atoms): 559 to 2,588 s each on 32 vCPUs (AMD EPYC, Intel Xeon).", "TASK single point with a search for lower states in our DFT code, 2 runs (270 atoms): 145 to 210 s each on 16 vCPUs (AMD EPYC).", "HSE06 relaxation in our DFT code (540 atoms): 48 s on one H100."]}